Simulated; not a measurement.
{"formula": "CrSnSe2", "space_group": "R-3m", "property": "magnetic ground state among collinear orders", "method": {"name": "r²SCAN", "program": "dft", "known_error": "On metals of V to Ni other than oxides and halides in our tests, it told rightly whether a magnet has a net moment or is an antiferromagnet in 82 of 96, made strong magnets' net moments 14% too large on average, and gave moments to 13 of 22 that have no magnetic order. Its competing phases and elements may have used any of our builds. Put on one zero, their energies agreed within 0.13 meV per atom in nine of ten, but about one magnetic run in fifty ended in another state."}, "notes": ["The moments are spins alone, and a site's is that within a sphere whose radius is about 0.4 of its atom's shortest bond.", "The values with spin–orbit coupling rest on a further run, with no atom moved and the spins started along c. All the others leave it out.", "Plain r²SCAN's moments in the antiferromagnetic metals that we tested were about right where the measured ones are large, but 1 to 2 μB too high where those are about 2 μB or less. Plain r²SCAN also gives moments, small or large, to many metals that have no magnetic order.", "Without a U, r²SCAN can turn an insulating sulfide or selenide with moments into a metal, as r²SCAN did GaV₄S₈ in our tests, though most such metals had no gap in HSE06 either."], "caution": "Some of these results are doubtful; see the notes after them.", "values": {"magnetic_order": "antiferromagnetic", "kind_of_order_is_decided_in_this_method": false, "net_moment_μB_per_formula_unit": 0.0, "site_moments_μB": {"Cr": [2.78, -2.78], "Se": [0.08, -0.08, 0.02, -0.02]}, "with_spin_orbit": {"sizes_of_spin_moments_μB": {"Cr": 2.78}}, "without_it_on_the_same_k_points": {"sizes_of_spin_moments_μB": {"Cr": 2.78}}, "list_of_orders": [{"order": "spins opposed in none of the Cr–Cr pairs at 3.59 Å and all at 8.89 Å", "energy_meV_per_magnetic_atom": -2.0}, {"order": "spins opposed in none of the Cr–Cr pairs at 3.59 Å and half at 8.89 Å", "energy_meV_per_magnetic_atom": -1.9}, {"order": "parallel spins", "energy_meV_per_magnetic_atom": 0}, {"order": "the ground state's order (spins opposed in 1/3 of the Cr–Cr pairs at 3.59 Å and 5/6 at 8.89 Å)", "energy_meV_per_magnetic_atom": 7.4}]}, "structure": {"cell": {"a": 3.562, "c": 26}, "sites": [["Cr", "3a", 0, 0, 0], ["Sn", "3b", 0, 0, 0.5], ["Se", "6c", 0, 0, 0.388]], "relaxed_in": "r²SCAN", "starting_structure": "a calculated one from the Alexandria database"}, "ground_state": {"method": "r²SCAN", "program": "dft", "energy_above_hull_meV_per_atom": 81}, "notes_on_the_results": {"notes": ["By their coarse meshes of k-points, the list's energies can be several meV off.", "The magnetic order is undecided, since the lowest states are too close to rank with confidence. One of them has a net moment of 2.9 μB per formula unit, and the values are for another. Spins are opposed in 1/3 of the Cr–Cr pairs at 3.56 Å. The spins form (011) layers 1.0 Å apart, two up and two down.", "This is the lowest state found from nine collinear starts. The list's distances and energies, per Cr, are from rougher runs with fewer k-points, on the structure relaxed from parallel spins. With the two compared states relaxed and with the full k-points, this state lies 2.9 meV per Cr below parallel spins. The order that is lowest in the list ends 0.9 meV per Cr above this one. The list leaves out further states, from +8.8 up.", "In its magnetic order, a distortion strains the crystal by up to 1.3% and shifts atoms by up to 0.04 Å, which is averaged out in the structure that is given."]}}